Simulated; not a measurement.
{"formula": "NH4AlBP2O8(OH)", "space_group": "P2_1/c", "property": "refractive index and optical absorption", "method": {"name": "r²SCAN by independent particles, moved to HSE06's gap, without excitons, local fields, phonons or spin–orbit coupling", "program": "dft", "known_error": "In our tests on 54 crystals with direct gaps over 1.2 eV, it missed the refractive index measured below the gap by 3% on average, while Abbe numbers were about a quarter too high, and absorption near the edge was often only half the measured."}, "notes": ["The onsets share the error of HSE06's gap. In our tests on 19 crystals other than halides to which it gave over 6 eV, HSE06 missed the measured gap, mostly an edge of absorption, by 0.65 eV on average, and was usually too narrow.", "The remaining notes are on the crystal's structure and ground state.", "The gap in r²SCAN is typically 20 to 30% too narrow, by our tests."], "values": {"refractive_index_at_long_wavelengths": 1.55, "electronic_permittivity": 2.41, "refractive_index_at_589_nm": 1.56, "refractive_index_at_589_nm_by_polarisation": {"along b": 1.56, "at 36° from a": 1.56, "at 21° from c": 1.57}, "birefringence_at_long_wavelengths": 0.011, "birefringence_at_589_nm": 0.012, "abbe_number": 94, "onset_of_direct_absorption_at_1_per_μm_eV": 8.43, "onset_above_band_gap_eV": 1.13, "onset_of_direct_absorption_at_10_per_μm_eV": 9.21, "direct_absorption_at_589_nm_per_μm": 0, "efficiency_of_an_ideal_solar_cell_0.5_μm_thick_by_direct_absorption_percent": 0.0}, "structure": {"cell": {"a": 9.318, "b": 8.312, "c": 9.464, "beta": 104.37}, "sites": [["N", "4e", 0.177, 0.0976, 0.0666], ["H", "4e", 0.1034, 0.1847, 0.0179], ["H", "4e", 0.1437, 0.0514, 0.1553], ["H", "4e", 0.1829, 0.0064, -0.0048], ["H", "4e", 0.2792, 0.148, 0.1061], ["H", "4e", 0.3863, 0.0711, 0.4967], ["Al", "4e", 0.2052, 0.6536, 0.9336], ["B", "4e", 0.3329, 0.0572, 0.6963], ["P", "4e", 0.0729, 0.5621, 0.204], ["P", "4e", 0.4139, 0.7391, 0.7261], ["O", "4e", 0.0779, 0.5138, 0.8053], ["O", "4e", 0.0805, 0.6553, 0.067], ["O", "4e", 0.1106, 0.6651, 0.3419], ["O", "4e", 0.1887, 0.079, 0.7273], ["O", "4e", 0.3048, 0.0378, 0.5356], ["O", "4e", 0.344, 0.6313, 0.8195], ["O", "4e", 0.3446, 0.7192, 0.565], ["O", "4e", 0.4121, 0.5818, 0.2732], ["O", "4e", 0.4163, 0.2041, 0.7411]], "relaxed_in": "r²SCAN", "starting_structure": "a measured one from the Crystallography Open Database"}, "ground_state": {"method": "r²SCAN", "program": "dft", "energy_above_hull_meV_per_atom": 0, "magnetic_order": "none"}, "notes_on_the_results": {"notes": ["Every transition is moved up by 1.20 eV, which makes the least direct gap 7.30 eV, as in HSE06. That is also its band gap.", "The transition across r²SCAN's least direct gap, at Γ, is weak: its Kane energy 2|p|²/m is 0.04 eV, as a mean over polarisations. That is summed over the 2 transitions within about 0.03 eV of the lowest. The first transition at that point whose mean Kane energy is 1 eV or more lies 1.56 eV higher.", "Direct absorption that is under 1 per μm, but can still matter in a thick piece, begins at the least direct gap of 7.30 eV.", "Some polarisation reaches 1 per μm at 8.37 eV, and at 8.64 eV all of them do, a spread of 0.27 eV. The first polarisation lies at 44° from c and the last at 30° from a, 89° apart.", "Up to 14 eV, the mean ε₂, smoothed by 0.1 eV, has a peak of 2.8 at 11.9 eV."]}, "run_times": {"this_property": ["HSE06 single point with band energies (76 atoms, 8 k-points, bands at 4 k-points): 32 s on 32 vCPUs (AMD EPYC).", "r²SCAN single point with independent-particle optics (76 atoms, 24 k-points, 12-point k-mesh for the optics, 347 bands, k·p interpolation between the k-points): 54 s on 16 vCPUs (AMD EPYC).", "r²SCAN single point with independent-particle optics (76 atoms, 24 k-points, 1 k-point for the optics, 129 empty bands): 35 s on 16 vCPUs (Intel Xeon).", "Together these used 41 vCPU-minutes."]}}